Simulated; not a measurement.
{"formula": "RbLaCdTe3", "space_group": "Cmcm", "property": "Bader charges", "method": {"name": "r²SCAN+rVV10, with Bader's analysis of the density", "program": "our DFT code", "known_error": "In our tests on over 100 crystals, our DFT code's and VASP's mean charges of an element differed by 0.01 e in the median, and by about 0.3 e at most, in perchlorates, where our DFT code's match a calculation with all the electrons."}, "notes": ["Sites are numbered by element in the order of the structure's list, and are given only where an element's atoms differ by 0.05 e or more.", "A Bader charge is not an oxidation state: in a salt it's usually smaller, and in an alloy it also counts how the atoms share the space.", "Our own script averages the atoms' charges, and gives any maximum of the density on a bond between two like atoms of a non-metal or metalloid to those atoms.", "The values leave out spin–orbit coupling.", "The remaining notes are on the crystal's structure and ground state.", "The gap in r²SCAN+rVV10 is typically 20 to 30% too narrow, by our tests.", "With spin–orbit coupling a gap in r²SCAN+rVV10 is usually too narrow, so it needn't be nearer the real one than the gap without."], "structure": {"cell": {"a": 4.642, "b": 15.897, "c": 12.172}, "sites": [["Rb", "4c", 0, 0.2498, 0.25], ["La", "4a", 0, 0, 0], ["Cd", "4c", 0, 0.5371, 0.25], ["Te", "4c", 0, 0.9278, 0.25], ["Te", "8f", 0, 0.3653, 0.558]], "relaxed_in": "r²SCAN+rVV10", "starting_structure": "a calculated one, made by putting other elements into a structure from the Materials Project or the Crystallography Open Database and relaxing it with the learned potential PET-OMat"}, "values": {"mean_charges_e": {"Rb": 0.81, "La": 1.75, "Cd": 0.46, "Te": -1.01}, "charges_of_unlike_sites_e": {"Te1": -0.97, "Te2": -1.02}, "mean_basin_volumes_Å3": {"Rb": 29.8, "La": 23.4, "Cd": 23.0, "Te": 49.4}}, "ground_state": {"method": "r²SCAN+rVV10", "program": "our DFT code", "energy_above_hull_meV_per_atom": 0, "magnetic_order": "none"}, "run_times": {"this_property": ["Our DFT code, r²SCAN+rVV10 single point with Bader charges (12 atoms, 96 k-points): 49 s on 4 vCPUs (Intel Xeon)."]}}